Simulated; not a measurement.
{"formula": "HgAlIO6", "space_group": "P-31c", "property": "electric field gradients and quadrupole couplings", "method": {"name": "r²SCAN", "program": "dft", "known_error": "These runs use's own PAW data, which differ from the ground state's."}, "notes": ["The gradients are for atoms at rest. Vzz is the tensor's principal value of largest size. A coupling is the size of eQVzz/h, for the isotope's tabulated quadrupole moment Q (Stone, IAEA, INDC(NDS)-0833, 2021).", "Spin–orbit coupling is left out, which can move the gradients at and beside Hg and I. In our tests it moved some heavy elements' by next to nothing, and Bi's in Bi₂Se₃ by over half.", "We haven't compared a gradient at Hg with measurement, so the known error doesn't cover it.", "The remaining notes are on the crystal's structure and ground state.", "The gap in r²SCAN is typically 20 to 30% too narrow, by our tests."], "values": {"sites": {"Hg": {"Vzz_1e21_V_per_m2": -6.79, "asymmetry": 0.0, "Vzz_axis": "along c", "isotope": "201Hg", "quadrupole_coupling_size_MHz": 63.6, "highest_NQR_line_MHz": 31.8}, "Al": {"Vzz_1e21_V_per_m2": 0.69, "asymmetry": 0.0, "isotope": "27Al", "quadrupole_coupling_size_MHz": 2.43, "highest_NQR_line_MHz": 0.729}, "I": {"Vzz_1e21_V_per_m2": 2.7, "asymmetry": 0.0, "isotope": "127I", "quadrupole_coupling_size_MHz": 44.9, "highest_NQR_line_MHz": 13.5}, "O": {"Vzz_1e21_V_per_m2": 13.7, "asymmetry": 0.53, "isotope": "17O", "quadrupole_coupling_size_MHz": 8.46, "highest_NQR_line_MHz": 2.42}}}, "structure": {"cell": {"a": 5.034, "c": 9.968}, "sites": [["Hg", "2b", 0, 0, 0], ["Al", "2c", "1/3", "2/3", 0.25], ["I", "2d", "2/3", "1/3", 0.25], ["O", "12i", 0.0031, 0.377, 0.6453]], "relaxed_in": "r²SCAN", "starting_structure": "a guess, made by putting other elements into another crystal's structure, and relaxing or resizing it with learned potentials"}, "ground_state": {"method": "r²SCAN", "program": "dft", "energy_above_hull_meV_per_atom": 0, "magnetic_order": "none"}, "run_times": {"this_property": ["r²SCAN single point with electric field gradients (18 atoms, 256 k-points): 18 s on 4 vCPUs (Intel Xeon)."]}}